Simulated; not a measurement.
{"formula": "K2Pu2SnS6", "space_group": "C2/m", "property": "orbital make-up of the electronic states", "method": {"name": "r²SCAN+rVV10, with Löwdin's projections of the states", "program": "our DFT code", "known_error": "In our tests on 61 crystals, our DFT code and VASP agreed within 0.05 eV on a centre and 1 point on a share nine times in ten, but another choice of orbitals often changes a share by 10 to 60% of itself, and typically moves a centre by 0.1 eV, or by 0.3 for an early metal's d and 0.7 for a metal's p."}, "notes": ["Our DFT code projects the states on free atoms' orbitals, made orthogonal by Löwdin's method, and our own script averages over energy, so counts and shares are approximate.", "A shell's centre is the mean energy of the middle 80% of its filled states, over all its element's atoms, and its marks are the means around their 10% and 90% points. Its count includes its share of the bonds, so a formally empty shell has one too.", "Energies are from the valence-band top, and states are counted down to −12 eV, or −17 for K 3p, Pu 6d, Sn 5s, Sn 5p and S 3p. A shell may have gaps between its marks, so its centre is a mean and needn't be a level. Weight in a distant band can pull a mark far out, and the centre too.", "In reality the 5f states of Pu are much changed by spin–orbit coupling and by correlation, which are left out, so their figures are only a rough guide.", "The shares of the highest filled and the lowest empty state are means over any states that are degenerate with them. Those within 0.3 eV can differ, since a flatter band nearby can outweigh that state.", "The rest of the states lies in shells that aren't named, such as most elements' outer s, or in no orbital, as between the atoms. Most metals' empty p shells aren't projected on, so their neighbours' counts and shares take in part of that weight.", "The d shell of Pu is wide enough to take in part of the neighbours' states, so its weight in the filled states can be too high.", "These states are calculated without spin–orbit coupling, which would split Sn 5p.", "The remaining notes are on the crystal's structure and ground state.", "A partly filled 5f shell has several states in r²SCAN, and a calculation can end in one that is up to 0.1 eV per atom above the lowest, with another gap and another ranking of the magnetic orders.", "r²SCAN puts the filled 5f levels of plutonium too high and the empty ones too low, so the real gap may be much wider than r²SCAN's.", "With spin–orbit coupling a gap in r²SCAN+rVV10 is usually too narrow, so it needn't be nearer the real one than the gap without.", "r²SCAN+rVV10 can choose the wrong magnetic order, or give one to a crystal that really has none."], "caution": "The crystal's structure or ground state is in some doubt; see the notes after the results.", "values": {"filled_shells": {"K 3p": {"electrons_per_atom": 6.0, "centre_eV": -14.21, "lower_mark_eV": -14.3, "upper_mark_eV": -13.9}, "Pu 6d": {"electrons_per_atom": 2.0, "centre_eV": null, "lower_mark_eV": null, "upper_mark_eV": -2.2}, "Pu 5f": {"electrons_per_atom": 5.3, "centre_eV": -0.72, "lower_mark_eV": -2.1, "upper_mark_eV": -0.1}, "Sn 5s": {"electrons_per_atom": 1.2, "centre_eV": -8.41, "lower_mark_eV": -13.5, "upper_mark_eV": -5.3}, "Sn 5p": {"electrons_per_atom": 1.9, "centre_eV": null, "lower_mark_eV": null, "upper_mark_eV": -3.9}, "S 3p": {"electrons_per_atom": 4.7, "centre_eV": -2.86, "lower_mark_eV": -4.6, "upper_mark_eV": -1.9}}, "shares_within_0.3_eV_of_the_valence_band_top_percent": {"Pu 5f": 91, "S 3p": 6, "Pu 6d": 1, "the rest": 1}, "shares_within_0.3_eV_of_the_conduction_band_bottom_percent": {"Pu 6d": 28, "S 3p": 26, "Sn 5s": 25, "Pu 5f": 16, "the rest": 5}, "shares_of_the_highest_filled_state_percent": {"Pu 5f": 66, "S 3p": 29, "Pu 6d": 4, "Sn 5p": 1, "the rest": 1}, "shares_of_the_lowest_empty_state_percent": {"Pu 6d": 38, "Sn 5s": 28, "S 3p": 25, "Pu 5f": 3, "the rest": 7}, "other_spins_edge_below_the_valence_band_top_eV": 1.72, "other_spins_edge_above_the_conduction_band_bottom_eV": 0.27, "top_and_bottom_have_opposite_spins": false}, "structure": {"cell": {"a": 7.013, "b": 11.909, "c": 7.728, "beta": 107.59}, "sites": [["K", "4g", 0, 0.1705, 0], ["Pu", "4h", 0, 0.3333, 0.5], ["Sn", "2c", 0, 0, 0.5], ["S", "4i", 0.2396, 0, 0.3051], ["S", "8j", 0.2246, 0.1581, 0.6982]], "relaxed_in": "r²SCAN+rVV10", "starting_structure": "a calculated one from the Alexandria database"}, "ground_state": {"method": "r²SCAN+rVV10", "program": "our DFT code", "energy_above_hull_meV_per_atom": 58, "magnetic_order": "ferromagnetic", "kind_of_order_is_decided_in_this_method": false}, "notes_on_the_results": {"notes": ["Part of Pu 6d lies far down, among the s bands, which pull its lower mark down to −12.9 eV, and can pull its centre too, which comes out at −5.29 eV, so neither is given as a value.", "Part of Sn 5p lies far down, among the s bands, which pull its lower mark down to −12.8 eV, and can pull its centre too, which comes out at −6.41 eV, so neither is given as a value.", "The highest energy at which K 3p holds most of the states is −14.09 eV, and the next band begins 0.10 eV above that.", "The remaining notes are on the crystal's structure and ground state.", "The ground state's moments on plutonium are the spins alone, without the orbital moments that spin–orbit coupling brings. The real moments on plutonium, and their order, may be quite different, or they may vanish.", "The magnetic order is undecided, since the lowest states are too close to rank with confidence."]}, "run_times": {"this_property": ["Our DFT code, r²SCAN+rVV10 single point with density of states (11 atoms, 100 k-points, 800-point k-mesh for the density of states, spin-polarised): 61 s on 16 vCPUs (AMD EPYC)."]}}